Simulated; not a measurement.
{"material": "amorphous SiO₂/largely crystalline HfO₂ with an oxide layer of 50% Li and 50% U", "family": "dipole layers between amorphous silica and largely crystalline hafnia", "design": {"dopant": "Li", "codopant": "U", "share": 50}, "added_cations_1e14_per_cm2": {"Li": 3.63, "U": 3.63}, "method": "Learned potentials made this structure. NEP89 quenched the two films, and PET-MAD relaxed them, and then, with every mass set to 25 u, melted the middle of the stack at 5000 K, held it at 3200 K for 4.5 ps, cooled it to 1400 K in 9 ps and then to 100 K, and relaxed it. r²SCAN at 500 eV (PAW, Γ point, dipole correction) then relaxed it for up to 12 steps, towards 0.12 eV/Å. Atoms tagged 0 stayed where the potentials put them, and those tagged 2 moved as one body. The undoped stacks' and crystalline oxides' values were calculated beforehand in the DFT code, with the same PAW files. A threshold shift is the vacuum step of a blank, which is the same stack with a layer of HfO₂, less this stack's.", "check_against_measurements": "This method missed its check: for six elements, differences between mean shifts were 0.32 V off, where 0.25 was allowed and predicting no change gives 0.44. That supports a large change's direction, and not its size. The other quantities are unchecked. No measured shift was compared for Li. No measured shift was compared for U.", "limits": "There is no silicon channel, gate metal or fixed charge, and the layer was put at the interface by hand. The potentials have no explicit long-range electrostatics. PET-MAD's energies favour large dipoles more than r²SCAN's do, so it probably exaggerates differences between layers. The slab's free faces can set its gap. The melt's height is fixed by an assumed volume for each oxide, which the added thickness mostly repeats.", "note": "This is one small glass. Its step scatters from glass to glass by 0.6 to 1.2 V, depending on the layer, so only the mean of many is a prediction. A state's shares are as the DFT code divides it among the atoms, and another division would give other shares.", "zero_of_the_shifts": "The blank only adds HfO₂ to HfO₂, which should shift nothing, yet its vacuum step lies 0.26 ± 0.05 V from that of the stack with no layer, for an unknown cause. So the zero of these shifts is unsure by about that much, and those from the blank were mostly more negative than the measured ones.", "threshold_shift_of_all_cells_V": {"mean": -0.603, "standard_error": 0.077, "cells": 122, "mean_from_the_stack_with_no_layer": -0.338}, "r2SCAN": {"vacuum_step_hafnia_less_silica_eV": -1.342, "slab_gap_eV": 1.543, "highest_filled_state_shares": {"O": 0.95, "Si": 0.0, "Hf": 0.05, "U": 0.0, "Li": 0.0}, "lowest_empty_state_shares": {"O": 0.1, "Si": 0.0, "Hf": 0.0, "U": 0.89, "Li": 0.0}, "threshold_shift_V": -0.499, "largest_force_left_eV_per_angstrom": 0.056, "dopants": {"Li": {"effective_coordination_number": 3.44, "oxygen_bond_angstrom": 1.965, "share_of_its_oxygens_on_Si": 0.43, "share_of_its_oxygens_on_Hf": 0.57}, "U": {"effective_coordination_number": 3.41, "oxygen_bond_angstrom": 1.944, "share_of_its_oxygens_on_Si": 0.25, "share_of_its_oxygens_on_Hf": 0.44}}, "Si_O_Si_bridges": 40, "oxygens_on_one_Si": 16, "O_O_bonds": 0}, "structure_from_the_learned_potentials": {"cell_angstrom": [10.5, 10.5, 29.0], "elements": "O Si O Si O O Si Si O Si O Si O O O O Si O O O O Si Si O O O Si O O O O O Si O O O O Si O O O O Si O O Si Si Si O O O Si O O Si O O O O O O Si Si O O O O O Si Si Si Si O Hf O O Hf O O O Hf Hf O O O Hf O Hf O Hf O O Hf O O O O Hf O O O O O Hf Hf O O Hf Hf O O Hf Hf O Hf O O Hf O O O O O O O O Hf O Hf O Hf O O O O O O Hf O O O Hf Hf Hf U O O U Li O Li O Li O Li U O O O O O O O O U O", "tags": "0011100001111100010101111001100101010111011010111111001101100000000000111122222221121211112122221211111121212222222221211112222111221212111121111111111111111111111111", "positions_angstrom": [[10.264, 2.8, 5.398], [2.263, 7.018, 6.942], [5.445, 5.353, 12.433], [5.481, 0.699, 16.738], [3.703, 6.042, 10.653], [3.798, 2.827, 8.187], [10.419, 5.594, 7.438], [8.931, 3.667, 5.907], [3.517, 6.931, 5.939], [5.133, 5.268, 10.887], [6.353, 2.11, 8.694], [4.903, 2.498, 9.376], [10.06, 7.803, 12.467], [7.499, 0.566, 10.405], [2.628, 7.058, 8.523], [5.298, 7.05, 7.763], [6.586, 6.3, 8.355], [6.264, 0.398, 15.361], [7.691, 7.498, 8.42], [9.009, 6.41, 10.549], [1.378, 5.684, 6.759], [3.455, 9.005, 12.058], [4.699, 0.509, 11.719], [8.978, 2.72, 9.902], [10.243, 0.634, 10.335], [4.754, 1.205, 6.246], [3.985, 2.627, 6.583], [8.633, 0.253, 8.203], [5.001, 9.379, 11.595], [5.816, 10.239, 8.216], [1.142, 0.468, 6.028], [3.228, 7.99, 13.302], [9.658, 3.0, 8.468], [5.958, 3.615, 15.784], [2.437, 2.69, 6.034], [9.933, 0.431, 18.128], [10.167, 6.987, 8.214], [9.405, 8.588, 13.721], [4.951, 3.735, 10.371], [5.685, 1.276, 12.708], [7.506, 3.908, 5.12], [2.636, 8.462, 10.778], [7.086, 0.625, 8.808], [3.308, 9.922, 7.338], [0.09, 9.527, 14.371], [5.055, 7.336, 6.176], [10.025, 10.185, 9.056], [9.05, 7.405, 9.285], [6.266, 5.855, 9.864], [0.992, 2.092, 13.396], [9.488, 8.849, 9.763], [4.937, 6.873, 16.306], [1.452, 8.335, 6.434], [1.031, 9.946, 8.435], [2.484, 6.961, 10.151], [4.446, 1.23, 10.296], [5.306, 8.948, 5.952], [1.107, 6.371, 10.822], [8.088, 9.568, 13.637], [5.923, 6.235, 5.31], [10.247, 4.506, 8.62], [1.723, 9.815, 7.013], [6.281, 4.722, 5.882], [6.855, 5.044, 7.371], [4.933, 3.802, 5.954], [8.547, 2.899, 7.289], [9.44, 5.187, 6.216], [0.447, 2.175, 7.883], [0.943, 2.064, 6.313], [4.836, 10.209, 6.911], [8.893, 1.379, 10.833], [10.196, 6.357, 11.675], [8.237, 9.282, 16.88], [0.744, 9.068, 18.738], [0.718, 6.398, 23.816], [0.713, 8.84, 23.878], [9.468, 2.452, 23.455], [2.464, 6.447, 21.858], [4.214, 6.397, 23.815], [2.465, 1.2, 21.874], [2.464, 7.693, 23.447], [9.786, 10.5, 16.162], [3.795, 2.604, 19.636], [9.464, 9.172, 22.065], [4.335, 5.765, 15.306], [5.967, 2.452, 23.455], [4.112, 10.303, 20.218], [6.156, 2.312, 19.677], [7.588, 6.882, 18.37], [2.406, 4.228, 19.685], [5.962, 6.451, 21.857], [0.606, 8.882, 16.763], [0.717, 5.034, 22.339], [2.465, 3.918, 22.058], [7.716, 8.84, 23.88], [0.716, 3.596, 23.874], [7.826, 10.398, 20.06], [9.465, 7.696, 23.448], [2.722, 4.302, 17.664], [4.077, 5.245, 20.241], [8.334, 4.861, 15.479], [5.627, 8.02, 19.45], [6.186, 1.663, 17.844], [9.423, 6.208, 19.541], [4.215, 10.286, 22.356], [0.733, 10.456, 20.287], [9.468, 6.448, 21.861], [7.398, 1.0, 13.729], [7.716, 10.288, 22.358], [5.967, 3.922, 22.06], [7.717, 1.154, 23.832], [2.466, 2.449, 23.456], [0.715, 10.286, 22.356], [9.469, 3.918, 22.056], [7.719, 5.034, 22.337], [0.719, 1.152, 23.832], [4.213, 8.838, 23.876], [9.638, 1.454, 19.795], [4.217, 1.152, 23.831], [8.854, 1.507, 15.166], [1.021, 2.532, 19.652], [0.68, 5.199, 20.146], [8.081, 2.619, 19.777], [5.966, 9.176, 22.068], [7.719, 3.597, 23.87], [5.966, 1.204, 21.874], [5.965, 7.694, 23.447], [7.636, 3.243, 13.576], [7.397, 8.988, 18.675], [2.466, 10.316, 18.229], [4.215, 5.034, 22.339], [2.464, 9.172, 22.065], [7.753, 5.305, 20.278], [9.466, 1.198, 21.875], [9.511, 8.205, 19.377], [7.714, 6.399, 23.811], [0.995, 1.208, 16.058], [2.528, 1.068, 19.766], [2.244, 7.858, 19.096], [4.086, 1.531, 16.418], [4.215, 3.595, 23.872], [8.355, 6.56, 16.394], [3.922, 8.878, 18.708], [5.945, 5.97, 19.572], [9.416, 3.585, 14.177], [8.894, 1.527, 12.401], [9.979, 5.107, 12.675], [2.294, 1.731, 14.696], [4.104, 6.155, 13.419], [5.008, 5.998, 17.684], [0.845, 5.198, 16.572], [5.527, 9.811, 17.634], [6.976, 9.053, 15.347], [5.878, 4.03, 18.785], [6.201, 4.504, 13.851], [2.021, 8.313, 15.176], [3.248, 3.427, 14.934], [2.767, 9.998, 15.058], [1.438, 6.605, 15.285], [6.414, 7.343, 15.892], [9.9, 5.929, 17.616], [0.402, 3.873, 15.236], [9.061, 7.488, 14.842], [3.82, 8.031, 16.629], [4.486, 3.89, 16.772], [3.197, 0.144, 12.423]]}, "structure_after_r2SCAN": {"cell_angstrom": [10.5, 10.5, 29.0], "elements": "O Si O Si O O Si Si O Si O Si O O O O Si O O O O Si Si O O O Si O O O O O Si O O O O Si O O O O Si O O Si Si Si O O O Si O O Si O O O O O O Si Si O O O O O Si Si Si Si O Hf O O Hf O O O Hf Hf O O O Hf O Hf O Hf O O Hf O O O O Hf O O O O O Hf Hf O O Hf Hf O O Hf Hf O Hf O O Hf O O O O O O O O Hf O Hf O Hf O O O O O O Hf O O O Hf Hf Hf U O O U Li O Li O Li O Li U O O O O O O O O U O", "tags": "0011100001111100010101111001100101010111011010111111001101100000000000111122222221121211112122221211111121212222222221211112222111221212111121111111111111111111111111", "positions_angstrom": [[10.264, 2.8, 5.398], [2.263, 7.018, 6.942], [5.496, 5.375, 12.432], [5.644, 0.861, 16.662], [3.735, 6.06, 10.67], [3.798, 2.827, 8.187], [10.419, 5.594, 7.438], [8.931, 3.667, 5.907], [3.517, 6.931, 5.939], [5.163, 5.272, 10.894], [6.36, 2.121, 8.694], [4.911, 2.519, 9.365], [10.151, 7.907, 12.422], [7.513, 0.598, 10.423], [2.628, 7.058, 8.523], [5.298, 7.05, 7.763], [6.586, 6.3, 8.355], [6.424, 0.575, 15.293], [7.691, 7.498, 8.42], [9.025, 6.461, 10.562], [1.378, 5.684, 6.759], [3.516, 9.021, 12.004], [4.747, 0.52, 11.675], [8.968, 2.748, 9.891], [10.253, 0.652, 10.32], [4.754, 1.205, 6.246], [3.985, 2.627, 6.583], [8.63, 0.272, 8.211], [5.06, 9.397, 11.542], [5.816, 10.239, 8.216], [1.142, 0.468, 6.028], [3.3, 8.017, 13.26], [9.658, 3.0, 8.468], [6.009, 3.686, 15.804], [2.437, 2.69, 6.034], [10.184, 0.731, 17.995], [10.167, 6.987, 8.214], [9.55, 8.753, 13.66], [4.951, 3.743, 10.379], [5.686, 1.308, 12.695], [7.506, 3.908, 5.12], [2.682, 8.486, 10.742], [7.083, 0.636, 8.811], [3.308, 9.922, 7.338], [0.244, 9.712, 14.255], [5.055, 7.336, 6.176], [10.026, 10.197, 9.045], [9.051, 7.424, 9.274], [6.283, 5.855, 9.864], [1.496, 2.362, 13.328], [9.486, 8.868, 9.752], [5.114, 7.042, 16.214], [1.452, 8.335, 6.434], [1.031, 9.946, 8.435], [2.523, 6.974, 10.141], [4.463, 1.239, 10.271], [5.306, 8.948, 5.952], [1.142, 6.404, 10.805], [8.213, 9.704, 13.558], [5.923, 6.235, 5.31], [10.247, 4.506, 8.62], [1.723, 9.815, 7.013], [6.281, 4.722, 5.882], [6.855, 5.044, 7.371], [4.933, 3.802, 5.954], [8.547, 2.899, 7.289], [9.44, 5.187, 6.216], [0.447, 2.175, 7.883], [0.943, 2.064, 6.313], [4.836, 10.209, 6.911], [8.919, 1.418, 10.811], [10.24, 6.456, 11.647], [8.417, 9.583, 16.811], [0.918, 9.327, 18.646], [0.924, 6.659, 23.707], [0.919, 9.1, 23.769], [9.673, 2.712, 23.346], [2.669, 6.708, 21.749], [4.419, 6.657, 23.706], [2.67, 1.46, 21.765], [2.67, 7.954, 23.338], [9.998, 10.744, 16.05], [3.953, 2.86, 19.367], [9.67, 9.433, 21.956], [4.584, 5.9, 15.211], [6.172, 2.712, 23.346], [4.316, 10.563, 20.101], [6.38, 2.499, 19.61], [7.764, 7.126, 18.288], [2.578, 4.496, 19.616], [6.167, 6.712, 21.748], [0.766, 9.086, 16.666], [0.923, 5.295, 22.231], [2.67, 4.178, 21.949], [7.921, 9.1, 23.771], [0.921, 3.857, 23.765], [7.972, 10.629, 19.947], [9.67, 7.956, 23.339], [2.834, 4.671, 17.618], [4.281, 5.466, 20.14], [8.217, 5.109, 15.319], [5.774, 8.225, 19.358], [6.292, 1.831, 17.782], [9.609, 6.442, 19.441], [4.421, 10.547, 22.247], [0.925, 10.715, 20.178], [9.673, 6.708, 21.752], [7.471, 1.115, 13.633], [7.922, 10.548, 22.249], [6.172, 4.183, 21.952], [7.922, 1.415, 23.724], [2.671, 2.71, 23.347], [0.921, 10.547, 22.248], [9.674, 4.178, 21.947], [7.924, 5.294, 22.228], [0.924, 1.413, 23.723], [4.419, 9.099, 23.767], [9.886, 1.737, 19.682], [4.422, 1.413, 23.722], [8.955, 1.68, 15.058], [1.212, 2.788, 19.58], [0.858, 5.46, 20.045], [8.286, 2.836, 19.646], [6.172, 9.437, 21.959], [7.924, 3.857, 23.762], [6.171, 1.464, 21.765], [6.17, 7.955, 23.338], [7.59, 3.346, 13.53], [7.553, 9.218, 18.579], [2.652, 10.545, 18.127], [4.42, 5.294, 22.23], [2.67, 9.433, 21.956], [7.96, 5.529, 20.17], [9.672, 1.459, 21.766], [9.702, 8.438, 19.254], [7.919, 6.66, 23.702], [1.231, 1.414, 15.812], [2.737, 1.309, 19.649], [2.388, 8.096, 19.0], [4.221, 1.621, 16.28], [4.42, 3.856, 23.763], [8.49, 6.74, 16.33], [4.085, 9.082, 18.624], [6.143, 6.177, 19.477], [9.343, 3.761, 14.134], [8.988, 1.673, 12.367], [10.02, 5.22, 12.666], [2.703, 1.796, 14.57], [4.118, 6.169, 13.367], [5.221, 6.164, 17.585], [1.021, 5.291, 16.534], [5.676, 9.964, 17.513], [7.159, 9.267, 15.322], [6.092, 4.224, 18.712], [6.324, 4.863, 13.999], [2.137, 8.41, 15.133], [3.242, 3.652, 15.124], [2.924, 10.07, 15.023], [1.601, 6.695, 15.263], [6.574, 7.585, 15.83], [10.017, 6.05, 17.513], [0.262, 4.075, 15.225], [9.27, 7.694, 14.841], [3.954, 8.153, 16.553], [4.574, 4.074, 16.802], [3.25, 0.152, 12.39]]}, "run_times": ["melt and quench of 2 cells with the learned potential PET-MAD, 64 runs (166 atoms): 2,204 to 5,526 s each on 4 vCPUs (AMD EPYC, Intel Xeon).", "r²SCAN relaxation, 127 runs (166 atoms): 460 to 5,782 s each on 16 vCPUs (AMD EPYC, Intel Xeon).", "HSE06 single point, 4 runs (166 atoms): 668 to 1,312 s each on 16 vCPUs (AMD EPYC, Intel Xeon)."]}